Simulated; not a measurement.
{"formula": "BiO(IO3)", "space_group": "Pca2_1", "property": "an insulator's band gap by Slater's half-occupation idea, a semilocal stand-in for GW", "method": {"name": "the DFT-1/2 method, starting from the crystal as relaxed in r²SCAN+rVV10", "program": "VASP 6.6.1; Quantum ESPRESSO 7.5 for the free atoms' tabulated potentials", "run_in": "PBEsol-1/2", "in_general": "Ferreira, Marques and Teles's method (2008) adds to PBEsol the change in an atom's potential on losing half an electron, cut off to give the widest gap. It is self-consistent, without spin–orbit coupling. Against Tran and Blaha's measured gaps (2017), ours average 0.3 eV too wide for 32 semiconductors (at worst 1.0), and too narrow for five wide-gap oxides (0.5), seven wide-gap halides (1.0), and copper(I) oxide and halides (0.9). Quantum ESPRESSO's atomic code gives that change in the potential, and VASP the levels. Our own scripts trim the change, add it to the PAW data, choose the shells and radii, and find the band edges.", "caveats": ["Its base functional and its rule for d shells were kept here partly because the alternatives overshot measured gaps further, and this crystal may have been among those compared."]}, "values": {"band_gap_in_PBEsol-1/2_in_eV": 3.79, "excess_of_the_least_direct_gap_over_the_band_gap_in_PBEsol-1/2_in_eV": 0.09}, "structure": {"cell": {"a": 5.621, "b": 11.016, "c": 5.702}, "sites": [["Bi", "4a", 0.016, 0.1102, 0], ["I", "4a", 0.0021, 0.368, 0.4776], ["O", "4a", 0.1177, 0.2189, 0.3859], ["O", "4a", 0.1531, 0.7017, 0.227], ["O", "4a", 0.2398, 0.001, 0.7359], ["O", "4a", 0.2418, 0.4315, 0.1342]], "relaxed_in": "r²SCAN+rVV10", "starting_structure": "a measured one from the Crystallography Open Database"}, "notes_on_the_results": {"notes": ["Band gap in PBEsol-1/2, by VASP, on the structure that r²SCAN+rVV10 gave: 3.79 eV, indirect, from a point near k = (0.33, 0.5, 0) to the zone-boundary point k = (0, 0.5, 0). The least direct gap is 3.88 eV, at the zone-boundary point k = (0, 0.5, 0). Here k is in the reciprocal axes of the conventional cell.", "In plain PBEsol, the valence top's projection on the atoms' orbitals is 77% O p and 12% Bi s. Bi 6s held at least a quarter of the top at a later stage, once another shell had been corrected. Half an electron was taken from each of O 2p and Bi 6s.", "The radii were scanned on a coarser k-mesh, where plain PBEsol gives a gap of 2.34 eV. Each shell was scanned with the other kept shells corrected. With O 2p's potential cut off at 1.14, 1.34 and 1.57 Å, the gap is 3.58, 3.80 and 3.68 eV, against 1.94 without it, so 1.37 Å was taken, at the peak of a curve through those. With Bi 6s's potential cut off at 1.41, 1.65 and 1.93 Å, the gap is 3.72, 3.80 and 3.74 eV, against 3.29 without it, so 1.67 Å was taken, at the peak of a curve through those.", "With the correction, the projection is 74% O p and 19% Bi s at the valence top, and 39% I p, 31% Bi p and 14% O s at the conduction bottom.", "Band gap in r²SCAN+rVV10 itself, by our DFT code in the ground state: 2.77 eV, indirect, from a point near k = (0.41, 0.49, 0) to the zone-boundary point k = (0, 0.5, 0)."]}, "run_times": {"this_calculation": ["VASP, PBEsol-1/2 ground state and band-edge search, with the coarser runs that choose the correction (24 atoms, 24 k-points): 24 min on 16 vCPUs (AMD EPYC)."]}}